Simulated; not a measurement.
{"formula": "BaPtGe", "space_group": "Pnma", "property": "optical response and colour of a metal", "method": {"name": "r²SCAN", "program": "dft", "known_error": "In our tests on 21 metals, its reflectance near 633 nm missed the measured one by 4 percentage points in the median, but by 19 to 28 in copper, TiN and AuAl₂, and in an earlier test by 38 in VN."}, "notes": ["The spectrum is that of independent particles, without local fields or spin–orbit coupling. The free electrons' damping isn't calculated, but taken as 0.1 eV. The transitions between bands are smeared by 0.1 eV, and their lifetimes, which would smooth peaks and dips, are left out.", "A reflectance is a flat surface's at normal incidence, and the colour is that of its mirror reflection in daylight. They and ε are means over polarisations. The film is free-standing and has that mean ε, and the sunlight is AM1.5G. The sphere is far smaller than the wavelength, and a value for a range is a mean over photon energy."], "caution": "Some of these results are doubtful; see the notes after them.", "values": {"unscreened_plasma_energy_of_free_electrons_eV": null, "polarisation_of_plasmon_and_onset": "none, as they are those of the mean ε", "lowest_plasmon_eV": null, "interband_onset_eV": null, "reflectance_percent": {"450 nm": 37, "550 nm": 43, "633 nm": 49, "650 nm": 49}, "permittivity_at_633_nm": {"ε1": -1.5, "ε2": 13}, "interband_ε2": {"0.5 eV": 24, "0.75 eV": 27, "1 eV": 30, "1.25 eV": 34, "1.5 eV": 20, "2 eV": 13, "3 eV": 6.5, "5 eV": 6.2}, "plasmonic_quality_−ε1/ε2_at_633_nm": 0.12, "colour_CIELAB": {"L*": 72, "a*": 3, "b*": 8, "C*": 8}, "sunlight_absorbed_by_an_opaque_piece_percent": 52, "daylight_through_a_10_nm_film_percent": 41, "width_of_hyperbolic_range_eV": 0.0, "absorption_of_a_small_sphere_in_water_um2_per_um3": {"400 to 700 nm": 23, "700 to 1350 nm": 5.2}, "mean_interband_ε2_from_800_to_2500_nm": 27}, "structure": {"cell": {"a": 6.264, "b": 4.42, "c": 11.883}, "sites": [["Ba", "4c", 0.1274, 0.25, 0.144], ["Pt", "4c", 0.1206, 0.25, 0.4566], ["Ge", "4c", 0.3697, 0.25, 0.8712]], "relaxed_in": "r²SCAN", "starting_structure": "a guess, made by putting other elements into another crystal's structure, and relaxing or resizing it with learned potentials"}, "ground_state": {"method": "r²SCAN", "program": "dft", "energy_above_hull_meV_per_atom": 114, "magnetic_order": "none"}, "notes_on_the_results": {"notes": ["In this method it is a semimetal, whose few free carriers depend on how the Fermi level is smeared. Their plasma energy comes out about 1.2 eV (0.8 along a, 1.6 along b and 1.1 along c), which is too rough to count as a value, and the plasmon gets none either.", "Up to 8 eV, the mean ε₂ of the transitions between bands has local peaks of 35 at 1.2 eV and 7.6 at 4.2 eV. It is already over 1 at 0.3 eV, the lowest energy that is looked at, so no onset is given.", "At 633 nm, by axis, ε is 3.1 + 11i along a, −7.9 + 17i along b and 0.19 + 11i along c. Depending on the polarisation, it reflects 40% along a, 62% along b and 44% along c, a contrast of 21 points by the unrounded values.", "The absorption of a small sphere of it in water has no strong, clear peak between 0.5 and 5 eV, but rises to 62 μm² per μm³ by 5 eV. The sphere's plasmon needs ε₁ near −3.5 and a small ε₂.", "From 4.12 eV to 7.50 eV, ε₁ is negative for one polarisation and positive for another, and that is the widest of several such stretches. But to count as hyperbolic it has to be larger in size than ε₂ in both, and no such range is 0.05 eV wide. Within that stretch it comes nearest at 6.40 eV, where ε is 1.4 + 3.8i along a, −0.78 + 4.4i along b and −1.5 + 4.8i along c.", "The remaining notes are on the crystal's structure and ground state.", "The crystal lies 114 meV per atom above another structure of this formula, a measured one (COD 1527354) in space group P2_13."]}, "run_times": {"this_property": ["r²SCAN single point with independent-particle optics (12 atoms, 192 k-points, 96-point k-mesh for the optics, 215 bands, k·p interpolation between the k-points): 3.5 min on 4 vCPUs (Intel Xeon)."]}}